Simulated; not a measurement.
{"formula": "RbGdZnTe3", "space_group": "Cmcm", "property": "relaxed structure and formation energy", "method": {"name": "r²SCAN+rVV10", "program": "dft", "known_error": "On compounds with a large volume per atom in our tests, it missed measured formation enthalpies by 0.06 eV per atom and volumes by 1.7% on average. Its competing phases and elements may have used any of our builds. Put on one zero, their energies agreed within 0.13 meV per atom in nine of ten, but about one magnetic run in fifty ended in another state."}, "notes": ["A learned potential took the relaxation's first steps, and DFT finished it. No distortion of lower symmetry was looked for, except any that an order of spins or orbitals brings, so the crystal may be unstable against one.", "The values with spin–orbit coupling rest on a further run, with no atom moved and the spins started along c. All the others leave it out.", "The hull is built from a list of measured and predicted phases of these elements, in the same method. Most of those were relaxed by a learned potential and then loosely by DFT, which in a few left the potential's cell as it was.", "A label such as Te1 counts that element's sites, in the structure's order.", "The formation energy is relative to bcc Rb, ferromagnetic hcp Gd, hcp Zn and trigonal Te.", "Our list of phases has no other structure of this formula, so none was compared.", "Its gap is called direct or indirect in the zone of the magnetic cell, which is twice as large as the crystal's primitive cell and folds its bands.", "The gap in r²SCAN+rVV10 is typically 20 to 30% too narrow, by our tests.", "With spin–orbit coupling a gap in r²SCAN+rVV10 is usually too narrow, so it needn't be nearer the real one than the gap without.", "r²SCAN+rVV10 can choose the wrong magnetic order, or give one to a crystal that really has none."], "caution": "Some of these results are doubtful; see the notes after them.", "values": {"formation_energy_eV_per_atom": -1.269, "energy_above_hull_meV_per_atom": 0, "cohesive_energy_eV_per_atom": 3.65, "band_gap_eV": 1.77, "gap_is_direct": true, "least_direct_gap_eV": 1.77, "density_g_per_cm3": 5.6, "volume_Å3_per_atom": 34.17, "magnetic_order": "antiferromagnetic", "kind_of_order_is_decided_in_this_method": true, "net_moment_μB_per_formula_unit": 0.0, "formation_energy_with_spin_orbit_eV_per_atom": -1.262, "band_gap_with_spin_orbit_eV": 1.53, "dimensions_of_bonding": 3, "is_polar": false, "nearest_neighbours_Å": {"Zn–Te": 2.64, "Gd–Te": 3.1, "Rb–Te": 3.65}, "neighbours": {"Rb": "8 Te (2 at 3.65, 4 at 3.69 and 2 at 4.09 Å) and 2 Zn at 4.06 Å", "Gd": "6 Te at 3.10 Å [GdTe₆ octahedron]", "Zn": "4 Te (2 at 2.64 and 2 at 2.75 Å) [ZnTe₄ tetrahedron, angles 106 to 114°]", "Te1": "2 Zn at 2.75 Å (106° apart), 2 Gd at 3.10 Å and 2 Rb at 3.65 Å", "Te2": "1 Zn at 2.64 Å, 2 Gd at 3.10 Å and 3 Rb (2 at 3.69 and 1 at 4.09 Å)"}, "shortest_distances_of_other_pairs_Å": {"Gd–Zn": 3.71}, "lowest_mixture_of_other_formulas": [{"formula": "RbGdTe2", "space_group": "R-3m", "share_of_atoms": 0.667, "formation_energy_eV_per_atom": -1.633, "structure_is_by_analogy": true}, {"formula": "ZnTe", "space_group": "F-43m", "share_of_atoms": 0.333, "formation_energy_eV_per_atom": -0.534, "structure_is_from": "the Materials Project"}], "energy_above_that_mixture_meV_per_atom": -2}, "structure": {"cell": {"a": 4.402, "b": 15.936, "c": 11.69}, "sites": [["Rb", "4c", 0, 0.2531, 0.25], ["Gd", "4a", 0, 0, 0], ["Zn", "4c", 0, 0.539, 0.25], ["Te", "4c", 0, 0.9357, 0.25], ["Te", "8f", 0, 0.3705, 0.5614]], "relaxed_in": "r²SCAN+rVV10", "before_relaxation": {"source": "a calculated one, made by putting other elements into a structure from the Materials Project or the Crystallography Open Database and relaxing it with the learned potential PET-OMat", "space_group": "Cmcm", "cell": {"a": 4.473, "b": 16.58, "c": 11.822}, "sites": [["Rb", "4c", 0, 0.2503, 0.25], ["Gd", "4a", 0, 0, 0], ["Zn", "4c", 0, 0.5344, 0.25], ["Te", "4c", 0, 0.935, 0.25], ["Te", "8f", 0, 0.3767, 0.5628]]}}, "notes_on_the_results": {"notes": ["Through its 6 Te, Gd shares edges with 2 Gd and 4 Zn, and corners with 2 Gd (Gd–Te–Gd 141°). Through its 4 Te, Zn shares edges with 4 Gd, and corners with 2 Zn (Zn–Te–Zn 106°). That count leaves out Rb.", "The relaxed crystal is itself among the listed phases, one from OQMD.", "Its band edges weren't searched for again with spin–orbit coupling, so its gap with that may be too wide."]}, "run_times": {"relaxation_and_ground_state": ["r²SCAN+rVV10 single point, 11 runs (spin-polarised): from 10 s (12 atoms, 24 k-points, light settings) to 92 s (12 atoms, 144 k-points) on 4 vCPUs, summing to 5.3 min.", "r²SCAN+rVV10 single point, 4 runs (spin-polarised): from 8 s (24 atoms, 12 k-points, light settings) to 18 s (12 atoms, 120 k-points) on 16 vCPUs (AMD EPYC), summing to 45 s.", "r²SCAN+rVV10 single point (24 atoms, 72 k-points, spin-polarised): 4 s on one H100 GPU.", "r²SCAN+rVV10 relaxation (12 atoms, 24 k-points, spin-polarised, 7 steps): 54 s on 4 vCPUs (Intel Xeon 6975P-C).", "r²SCAN+rVV10 single point with band energies, 3 runs (24 atoms, spin-polarised): from 25 s (8 k-points, bands at 10 k-points) to 61 s (72 k-points, bands at 62 k-points) on 16 vCPUs (AMD EPYC), summing to 2.1 min.", "r²SCAN+rVV10+SOC single point with band energies (24 atoms, 8 k-points, bands at 10 k-points): 11 min on 16 vCPUs (AMD EPYC).", "Together these used 4.2 vCPU-hours and 4 s of an H100."]}}